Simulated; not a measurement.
{"formula": "Th2Se5", "space_group": "Pbcn", "property": "the gap in a hybrid whose exact exchange follows the crystal's screening at every distance", "method": {"name": "a range-separated dielectric-dependent hybrid, starting from the crystal as relaxed in r²SCAN", "program": "dft", "run_in": "DD-RSH-CAM with spin–orbit coupling", "in_general": "DD-RSH-CAM (Chen et al., 2018, Phys. Rev. Materials 2, 073803) has full exact exchange at short range, and at long range a share 1/ε∞, by r²SCAN. Elements beyond Ni bring spin–orbit coupling, except beside some lanthanides. Zero-point motion is omitted. On 37 semiconductors without O or Cu, at measured cells, its mean error was 0.16 eV, and plain HSE06's 0.22. Many oxides' gaps are 0.5 to 1 eV too wide. The DFT code gives the permittivity, the screening and the levels. Our own scripts fit the range, and find the band edges, taking levels between the k-mesh's points from a like hybrid of shorter range.", "caveats": ["Where a band edge is made of f levels, DD-RSH-CAM's gap can be far too wide. In our tests of CeO₂ and ThO₂, whose f shells are empty, it is 5.0 and 7.3 eV, where HSE06 gives 3.6 and 6.1."]}, "notes": ["The DFT code calculated the crystal as relaxed in r²SCAN, with no atom moved, and made its orbitals self-consistent in the dielectric-dependent hybrid DD-RSH-CAM. Here its share of exact exchange falls from 100% at short range to 5.4% at long range, and the rest is PBE's. The share is half way down when two electrons are 0.38 Å apart.", "Where a band edge is made of f levels, DD-RSH-CAM's gap can be far too wide. In our tests of CeO₂ and ThO₂, whose f shells are empty, it is 5.0 and 7.3 eV, where HSE06 gives 3.6 and 6.1."], "caution": "Some of these results are doubtful; see the notes after them.", "values": {"band_gap_by_DD-RSH-CAM_in_eV": 1.24, "excess_of_the_least_direct_gap_over_the_band_gap_by_DD-RSH-CAM_in_eV": 0.06, "electronic_permittivity_by_r²SCAN": 18.44, "inverse_range_of_the_screening_in_Å⁻¹": 1.27}, "structure": {"cell": {"a": 8.029, "b": 10.722, "c": 8.041}, "sites": [["Th", "8d", 0.262, 0.1471, -0.0129], ["Se", "4c", 0, 0.7496, 0.25], ["Se", "8d", 0.11, 0.1021, 0.3596], ["Se", "8d", 0.1325, 0.3927, 0.1162]], "relaxed_in": "r²SCAN", "starting_structure": "a measured one from the Crystallography Open Database"}, "notes_on_the_results": {"notes": ["The share at long range is the inverse of the electronic permittivity, which by perturbation theory in r²SCAN is 18.4, the mean of the principal values 9.2, 23.0 and 23.1. One share is a rough description of screening that differs so much by direction.", "The inverse range, μ = 1.27 Å⁻¹, is fitted to the screening, as calculated at 1560 wavevectors in the random-phase approximation on r²SCAN's bands.", "Band gap in DD-RSH-CAM, with spin–orbit coupling: 1.24 eV, indirect, from the zone-boundary point k = (0.5, 0.5, 0) to a point near k = (0.31, 0, 0.2). The least direct gap is 1.31 eV, at a point near k = (0.43, 0, 0.08). Without the coupling the band gap is 1.27 eV. The change that the coupling makes was found on a coarser k-mesh. Here k is in the reciprocal axes of the conventional cell."]}, "run_times": {"this_calculation": ["r²SCAN DFPT permittivity and Born charges with their ground state (28 atoms, 36 k-points, 800-point k-mesh for the field's response in a reduced basis): 13 min on 32 vCPUs (AMD EPYC).", "RPA@r²SCAN dielectric matrix at one q-point with its ground state (28 atoms, 1 k-point, 2,888 empty bands, 100 eV screening cutoff): 1.9 min on 16 vCPUs (AMD EPYC).", "DD-RSH-CAM single point (28 atoms, 24 k-points): 5.9 min on 32 vCPUs (AMD EPYC).", "DD-RSH-CAM single point (28 atoms, 8 k-points): 3.8 min on 16 vCPUs (AMD EPYC).", "DD-RSH-CAM's screened stand-in single point with band energies (28 atoms, 24 k-points, bands at 4 k-points): 12 min on 32 vCPUs (Intel Xeon).", "DD-RSH-CAM's screened stand-in single point with band energies (28 atoms, 8 k-points, bands at 4 k-points): 5.6 min on 16 vCPUs (AMD EPYC).", "r²SCAN+SOC single point with band energies (28 atoms, 8 k-points, with a search for the band edges over many further k-points): 55 s on 16 vCPUs (AMD EPYC).", "DD-RSH-CAM+SOC single point (28 atoms, 8 k-points): 58 min on 32 vCPUs (AMD EPYC).", "DD-RSH-CAM's screened stand-in+SOC single point with band energies (28 atoms, 8 k-points, bands at 4 k-points): 28 min on 32 vCPUs (AMD EPYC).", "Together these used 66 vCPU-hours."]}}